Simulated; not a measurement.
{"formula": "PuO3", "space_group": "Pm-3m", "property": "magnetic ground state among collinear orders", "method": {"name": "r²SCAN+U (U = 1 eV on Pu)", "program": "dft", "known_error": "Our tests don't give its error for the magnetic order of a compound of Np or Pu, and it can choose the wrong order, or give one to a crystal that really has none."}, "notes": ["The moments are spins alone, and a site's is that within a sphere whose radius is about 0.4 of its atom's shortest bond.", "The values with spin–orbit coupling rest on a further run, with no atom moved and the spins started along c. All the others leave it out. A small change in an actinide's spin doesn't show that the coupling matters little.", "The moments on plutonium are the spins alone, without the orbital moment, which opposes the spin and is usually as large or larger. The real moments on plutonium, and their order, may be quite different, or they may vanish.", "With spin–orbit coupling a gap in r²SCAN+U is usually too narrow, so it needn't be nearer the real one than the gap without."], "caution": "Some of these results are doubtful; see the notes after them.", "values": {"magnetic_order": "antiferromagnetic", "kind_of_order_is_decided_in_this_method": true, "net_moment_μB_per_formula_unit": 0.0, "site_moments_μB": {"Pu": [2.15, -2.15]}, "with_spin_orbit": {"sizes_of_spin_moments_μB": {"Pu": 1.95}}, "without_it_on_the_same_k_points": {"sizes_of_spin_moments_μB": {"Pu": 2.15}}, "list_of_orders": [{"order": "the ground state's order (spins opposed in all of the Pu–Pu pairs at 4.10 Å)", "energy_meV_per_magnetic_atom": -14.7}, {"order": "parallel spins", "energy_meV_per_magnetic_atom": 0}, {"order": "spins opposed in 1/3 of the Pu–Pu pairs at 4.10 Å", "energy_meV_per_magnetic_atom": 5.7}, {"order": "spins opposed in 2/3 of the Pu–Pu pairs at 4.10 Å", "energy_meV_per_magnetic_atom": 9.6}]}, "structure": {"cell": {"a": 4.091}, "sites": [["Pu", "1a", 0, 0, 0], ["O", "3d", 0.5, 0, 0]], "relaxed_in": "r²SCAN+U (U = 1 eV on Pu)", "starting_structure": "a guess, made by putting other elements into another crystal's structure, and relaxing or resizing it with learned potentials"}, "ground_state": {"method": "r²SCAN+U", "program": "dft", "energy_above_hull_meV_per_atom": 343}, "notes_on_the_results": {"notes": ["By their coarse meshes of k-points, the list's energies can be several meV off.", "Spins are opposed in all of the Pu–Pu pairs at 4.09 Å and in none at 5.79 Å. The spins form alternating (111) layers, 2.4 Å apart. The pairs that O bridges at over 140° are Pu–O–Pu at 4.09 Å (180°), all opposed.", "This is the lowest state found from six collinear starts. The list's distances and energies, per Pu, are from rougher runs with fewer k-points, on the structure relaxed from parallel spins. With the two compared states relaxed and with the full k-points, this state lies 15.0 meV per Pu below parallel spins. The list leaves out further states, from +25 up. In the list, the states at 0 and +5.7 are metals.", "An order of the f orbitals strains the crystal by up to 1.5%, which is averaged out in the structure that is given.", "The electrons with a U may settle in several states, and this is the lowest that a search found in this cell. The orbitals with a U have less symmetry than the starting structure, and the atoms were free to follow. An order of f orbitals can distort a crystal far more here than it really does. A run that starts from free atoms' orbitals, with high parallel spins, ends instead in a metal. That lies 15 meV per atom above the lowest state that a search of the orbitals finds, with both on a starting guess that a learned potential had relaxed and DFT hadn't."]}}